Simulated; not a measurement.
{"formula": "K3ScS3", "space_group": "C2/m", "property": "Bader charges", "method": {"name": "r²SCAN+rVV10, with Bader's analysis of the density", "program": "our DFT code", "known_error": "In our tests on over 100 crystals, our DFT code's and VASP's mean charges of an element differed by 0.01 e in the median, and by about 0.3 e at most, in perchlorates, where our DFT code's match a calculation with all the electrons."}, "notes": ["A Bader charge is not an oxidation state: in a salt it's usually smaller, and in an alloy it also counts how the atoms share the space.", "Our own script averages the atoms' charges, and gives any maximum of the density on a bond between two like atoms of a non-metal or metalloid to those atoms.", "The remaining notes are on the crystal's structure and ground state.", "The gap in r²SCAN+rVV10 is typically 20 to 30% too narrow, by our tests."], "structure": {"cell": {"a": 8.6, "b": 13.129, "c": 7.63, "beta": 100.06}, "sites": [["K", "4g", 0, 0.179, 0], ["K", "4h", 0, 0.2495, 0.5], ["K", "4i", 0.3863, 0, 0.1361], ["Sc", "4i", 0.177, 0, 0.6426], ["S", "4i", 0.1007, 0, 0.3124], ["S", "8j", 0.1938, 0.3511, 0.2259]], "relaxed_in": "r²SCAN+rVV10", "starting_structure": "a calculated one from the Alexandria database"}, "values": {"mean_charges_e": {"K": 0.81, "Sc": 1.78, "S": -1.41}, "mean_basin_volumes_Å3": {"K": 22.8, "Sc": 11.6, "S": 42.8}}, "ground_state": {"method": "r²SCAN+rVV10", "program": "our DFT code", "energy_above_hull_meV_per_atom": 28, "magnetic_order": "none"}, "run_times": {"this_property": ["Our DFT code, r²SCAN+rVV10 single point with Bader charges (14 atoms, 96 k-points): 16 s on 16 vCPUs (AMD EPYC)."]}}